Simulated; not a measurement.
{"formula": "Sc3IrZn8", "space_group": "R3m", "property": "optical response and colour of a metal", "method": {"name": "r²SCAN", "program": "dft", "known_error": "In our tests on 21 metals, its reflectance near 633 nm missed the measured one by 4 percentage points in the median, but by 19 to 28 in copper, TiN and AuAl₂, and in an earlier test by 38 in VN."}, "notes": ["The spectrum is that of independent particles, without local fields or spin–orbit coupling. The free electrons' damping isn't calculated, but taken as 0.1 eV. The transitions between bands are smeared by 0.1 eV, and their lifetimes, which would smooth peaks and dips, are left out.", "A reflectance is a flat surface's at normal incidence, and the colour is that of its mirror reflection in daylight. They and ε are means over polarisations. The film is free-standing and has that mean ε, and the sunlight is AM1.5G. The sphere is far smaller than the wavelength, and a value for a range is a mean over photon energy.", "The lowest plasmon is taken as the first energy at which ε₁ rises through zero with an ε₂ under 2, or under 5 if that zero is sharp. The strongest peak of energy loss can lie far higher. Over 8 eV ε₁ often grazes zero, so the plasmon can be many eV wide, and another zero could have counted. Its energy hasn't been tested against measurement."], "structure": {"cell": {"a": 5.055, "c": 25.114}, "sites": [["Sc", "3a", 0, 0, 0], ["Sc", "3a", 0, 0, 0.1256], ["Sc", "3a", 0, 0, 0.5139], ["Ir", "3a", 0, 0, 0.6238], ["Zn", "3a", 0, 0, 0.3156], ["Zn", "3a", 0, 0, 0.8169], ["Zn", "9b", 0.167, 0.833, 0.9011], ["Zn", "9b", 0.1682, 0.8318, 0.3975]], "relaxed_in": "r²SCAN", "starting_structure": "a calculated one from the Alexandria database"}, "values": {"unscreened_plasma_energy_of_free_electrons_eV": 2.41, "least_unscreened_plasma_energy_over_polarisations_eV": 1.52, "polarisation_of_plasmon_and_onset": "across c", "lowest_plasmon_eV": 13.97, "interband_onset_eV": null, "reflectance_percent": {"450 nm": 47, "550 nm": 50, "633 nm": 53, "650 nm": 52}, "permittivity_at_633_nm": {"ε1": 1.3, "ε2": 20}, "interband_ε2": {"0.5 eV": 77, "0.75 eV": 52, "1 eV": 32, "1.25 eV": 31, "1.5 eV": 28, "2 eV": 20, "3 eV": 15, "5 eV": 11}, "colour_CIELAB": {"L*": 76, "a*": 2, "b*": 3, "C*": 4}, "sunlight_absorbed_by_an_opaque_piece_percent": 44, "daylight_through_a_10_nm_film_percent": 26, "width_of_hyperbolic_range_eV": 0.0, "absorption_of_a_small_sphere_in_water_um2_per_um3": {"400 to 700 nm": 15, "700 to 1350 nm": 5.2}, "mean_interband_ε2_from_800_to_2500_nm": 41}, "ground_state": {"method": "r²SCAN", "program": "dft", "energy_above_hull_meV_per_atom": 52, "magnetic_order": "none"}, "notes_on_the_results": {"notes": ["The free electrons' plasma energy is 2.41 eV (2.8 across c and 1.5 along c). The plasmon is given for light polarised across c, where the crystal conducts best. That polarisation's ε₁ first rises through zero at 1.13 eV, but with an ε₂ of 26 that is too damped to count as a plasmon. The lowest zero that is sharp, or has little loss, is the plasmon at 13.97 eV.", "For light polarised across c, the ε₂ of the transitions between bands is already over 1 at 0.3 eV, the lowest energy that is looked at, so no onset is given. A clear window, in which it stays under 1 just above the plasmon, is looked for only where the plasmon lies under 5 eV.", "The absorption of a small sphere of it in water has no strong, clear peak between 0.5 and 5 eV, but rises to 45 μm² per μm³ by 5 eV. The sphere's plasmon needs ε₁ near −3.5 and a small ε₂.", "From 0.3 eV, the lowest energy that is looked at, to 1.13 eV, ε₁ is negative for one polarisation and positive for another, and that is the widest of several such stretches. But to count as hyperbolic it has to be larger in size than ε₂ in both, and no such range is 0.05 eV wide. Within that stretch it comes nearest at 1.02 eV, where ε is −5.7 + 29i across c and 7.1 + 35i along c."]}, "run_times": {"this_property": ["r²SCAN single point with independent-particle optics (12 atoms, 392 k-points, 153 bands, k·p interpolation between the k-points): 2.7 min on 4 vCPUs (Intel Xeon)."]}}